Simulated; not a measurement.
{"formula": "Cs2AgRuCl6", "space_group": "Fm-3m", "property": "relaxed structure and formation energy", "method": {"name": "r²SCAN+rVV10", "program": "dft"}, "notes": ["A learned potential took the relaxation's first steps, and DFT finished it. No distortion of lower symmetry was looked for, except any that an order of spins or orbitals brings, so the crystal may be unstable against one.", "The hull is built from a list of measured and predicted phases of these elements, in the same method. Most of those were relaxed by a learned potential and then loosely by DFT, which in a few left the potential's cell as it was.", "In our tests the cohesive energies of 22 transition metals missed by 0.4 eV per atom on average, and a compound carries its elements' errors in proportion.", "The formation energy is relative to bcc Cs, fcc Ag, hcp Ru and Cl₂ molecules.", "Our list of phases has no other structure of this formula, so none was compared.", "Its gap is called direct or indirect in the zone of the magnetic cell, which is twice as large as the crystal's primitive cell and folds its bands.", "Without a U, the gap in r²SCAN+rVV10 of a compound with moments on an open d shell can be several times too narrow.", "The calculation leaves out spin–orbit coupling, which is strong on Ru, and can change or remove the moments, and with them the order and any gap.", "r²SCAN+rVV10 can choose the wrong magnetic order, or give one to a crystal that really has none."], "values": {"formation_energy_eV_per_atom": -1.467, "energy_above_hull_meV_per_atom": 3, "cohesive_energy_eV_per_atom": 3.4, "band_gap_eV": 0.61, "gap_is_direct": false, "least_direct_gap_eV": 0.7, "density_g_per_cm3": 4.38, "volume_Å3_per_atom": 26.08, "magnetic_order": "antiferromagnetic", "kind_of_order_is_decided_in_this_method": true, "net_moment_μB_per_formula_unit": 0.0, "dimensions_of_bonding": 3, "is_polar": false, "nearest_neighbours_Å": {"Ru–Cl": 2.39, "Ag–Cl": 2.68, "Cs–Cl": 3.59}, "neighbours": {"Cs": "12 Cl at 3.59 Å [CsCl₁₂ cuboctahedron]", "Ag": "6 Cl at 2.68 Å [AgCl₆ octahedron]", "Ru": "6 Cl at 2.39 Å [RuCl₆ octahedron]", "Cl": "1 Ru at 2.39 Å, 1 Ag at 2.68 Å (Ru–Cl–Ag 180°) and 4 Cs at 3.59 Å"}, "lowest_mixture_of_other_formulas": [{"formula": "Cs3Ru2Cl9", "space_group": "P6_3/mmc", "share_of_atoms": 0.7, "formation_energy_eV_per_atom": -1.57, "structure_is_from": "the Materials Project"}, {"formula": "CsAgCl2", "space_group": "Cmcm", "share_of_atoms": 0.2, "formation_energy_eV_per_atom": -1.518, "structure_is_from": "the Materials Project"}, {"formula": "AgCl", "space_group": "Fm-3m", "share_of_atoms": 0.1, "formation_energy_eV_per_atom": -0.673, "structure_is_from": "the Materials Project"}], "energy_above_that_mixture_meV_per_atom": 3}, "structure": {"cell": {"a": 10.142}, "sites": [["Cs", "8c", 0.25, 0.25, 0.25], ["Ag", "4a", 0, 0, 0], ["Ru", "4b", 0.5, 0.5, 0.5], ["Cl", "24e", 0.2644, 0, 0]], "relaxed_in": "r²SCAN+rVV10", "before_relaxation": {"source": "a calculated one from the Alexandria database", "space_group": "Fm-3m", "cell": {"a": 10.348}, "sites": [["Cs", "8c", 0.25, 0.25, 0.25], ["Ag", "4a", 0, 0, 0], ["Ru", "4b", 0.5, 0.5, 0.5], ["Cl", "24e", 0.2671, 0, 0]]}}, "notes_on_the_results": {"notes": ["Through its 6 Cl, Ag shares corners with 6 Ru. Through its 6 Cl, Ru shares corners with 6 Ag. That count leaves out Cs."], "on_the_method": {"known_error": "On compounds with a large volume per atom in our tests, it missed measured formation enthalpies by 0.06 eV per atom and volumes by 1.7% on average. Its competing phases and elements may have used any of our builds. Put on one zero, their energies agreed within 0.13 meV per atom in nine of ten, but about one magnetic run in fifty ended in another state."}}, "run_times": {"relaxation_and_ground_state": ["The learned potential PET-MAD, first guess at the structure, which DFT may not use (10 atoms): 12 s on 4 vCPUs (AMD EPYC).", "r²SCAN+rVV10 single point, 8 runs (10 atoms, spin-polarised): from 8 s (4×4×4 k-mesh, light settings) to 45 s (4×4×4 k-mesh) on 4 vCPUs, summing to 3.1 min.", "r²SCAN+rVV10 single point, 2 runs (spin-polarised): 25 s (20 atoms, 64 k-points, light settings) and 37 s (10 atoms, 196 k-points) on 16 vCPUs (Intel Xeon).", "r²SCAN+rVV10 relaxation (10 atoms, 5×5×5 k-mesh, spin-polarised, 4 steps): 36 s on 16 vCPUs (Intel Xeon).", "r²SCAN+rVV10 single point, 3 runs (10 atoms, light settings): from 4 s (5×5×5 k-mesh) to 13 s (4×4×4 k-mesh, spin-polarised) on 4 vCPUs, summing to 24 s.", "r²SCAN+rVV10 single point, 6 runs (spin-polarised): from 12 s (20 atoms, 64 k-points, light settings) to 26 s (20 atoms, 108 k-points) on 16 vCPUs (Intel Xeon), summing to 94 s.", "r²SCAN+rVV10 relaxation, 3 runs (spin-polarised): from 16 s (20 atoms, 36 k-points, 5 steps) to 33 s (20 atoms, 32 k-points, 4 steps) on 16 vCPUs (Intel Xeon), summing to 67 s.", "r²SCAN+rVV10 single point with band energies, 2 runs (20 atoms, 108 k-points, spin-polarised): 32 s (bands at 8 k-points) and 49 s (bands at 35 k-points) on 16 vCPUs (Intel Xeon).", "Together these used 1.8 vCPU-hours."]}}